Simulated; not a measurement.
{"material": "amorphous LaAlO₃", "nominal_atomic_percent": {"Al": 20.0, "La": 20.0, "O": 60.0}, "how_its_cells_were_made": "The learned potential PET-MAD-S 1.6 cooled 6 melts of about 100 atoms (starting temperature 3300 to 4000 K) at 72 to 88 K/ps, with its pressure corrected to DFT's, to 45% of their starting temperature, and then to 300 K in a few ps. VASP, in r²SCAN+rVV10 without spin, then relaxed each glass's atoms and volume at 0 K. Springs kept the hot anions from pairing. So fast a quench leaves more disorder than a real glass has, and the composition may really crystallise or unmix.", "cell": "Number 3 of 6. One cell's values scatter about the glass's.", "atoms_in_the_cell": {"Al": 20, "La": 20, "O": 60}, "structure": {"method": "A learned potential's quench, last relaxed in r²SCAN+rVV10 by our DFT code.", "cubic_cell_side_angstrom": 11.207, "positions_angstrom": {"Al": [[4.96, 6.68, 10.0], [0.88, 6.54, 6.39], [5.86, 10.77, 4.18], [9.49, 3.37, 9.12], [9.6, 5.99, 7.44], [1.31, 2.79, 7.66], [6.68, 2.5, 8.73], [8.18, 6.18, 4.97], [9.55, 4.78, 0.81], [6.28, 4.3, 0.12], [5.3, 10.91, 9.58], [7.74, 9.91, 1.05], [10.19, 0.44, 4.36], [8.7, 9.15, 3.97], [10.78, 8.72, 8.26], [2.93, 3.74, 4.88], [0.73, 0.12, 6.75], [0.55, 8.91, 5.09], [3.14, 4.94, 7.71], [3.11, 3.29, 10.27]], "La": [[6.36, 3.2, 4.54], [8.39, 1.78, 1.97], [6.89, 9.08, 7.04], [4.25, 1.26, 7.05], [3.86, 8.83, 1.24], [9.05, 11.09, 9.52], [3.08, 8.48, 7.85], [6.77, 6.7, 2.26], [1.86, 10.95, 9.96], [1.16, 6.48, 10.36], [6.37, 5.34, 7.57], [4.18, 6.7, 4.82], [10.61, 3.48, 4.82], [8.52, 7.32, 10.19], [4.86, 1.37, 1.23], [0.7, 2.35, 0.95], [11.02, 9.84, 1.4], [3.46, 4.88, 1.79], [0.37, 6.39, 2.89], [2.39, 0.37, 3.62]], "O": [[4.4, 4.23, 3.78], [8.98, 1.69, 4.2], [2.76, 3.44, 8.54], [9.02, 8.98, 8.41], [8.47, 4.45, 4.85], [9.98, 9.96, 4.95], [1.94, 4.34, 11.12], [9.06, 9.31, 0.0], [1.92, 6.2, 7.76], [0.93, 8.69, 9.5], [1.97, 6.88, 1.36], [0.02, 1.2, 5.57], [6.45, 6.05, 4.64], [6.46, 7.13, 9.17], [1.64, 10.19, 5.7], [11.09, 10.55, 8.05], [4.56, 10.69, 11.13], [3.96, 4.74, 6.19], [0.15, 8.16, 6.68], [7.05, 9.43, 4.48], [6.61, 3.99, 9.63], [0.36, 8.68, 3.36], [4.93, 7.76, 6.77], [3.65, 7.84, 10.12], [1.58, 3.69, 6.18], [5.5, 10.98, 5.89], [1.73, 4.58, 3.71], [6.58, 8.63, 1.12], [2.04, 10.33, 1.2], [4.54, 3.46, 0.06], [7.89, 5.35, 0.58], [8.23, 6.81, 6.63], [10.2, 4.01, 2.29], [10.43, 6.85, 8.73], [6.62, 3.28, 1.6], [3.93, 10.48, 8.49], [8.77, 10.14, 2.5], [10.66, 5.6, 6.07], [2.74, 2.11, 2.17], [1.75, 7.27, 5.06], [10.43, 6.32, 0.6], [8.86, 7.35, 3.8], [6.2, 2.93, 7.04], [6.78, 10.28, 8.97], [10.95, 0.47, 11.04], [1.85, 1.11, 7.66], [7.41, 0.33, 0.5], [9.83, 3.49, 10.86], [4.31, 5.54, 8.84], [8.75, 4.78, 8.32], [5.41, 1.44, 9.27], [6.34, 1.1, 3.35], [8.36, 2.02, 8.85], [10.98, 3.06, 8.32], [11.16, 0.65, 2.85], [2.46, 1.74, 10.66], [4.42, 10.4, 3.15], [4.54, 7.02, 2.65], [5.36, 5.88, 0.32], [3.43, 2.02, 5.0]]}}, "density": {"method": "The volume that VASP's r²SCAN+rVV10 gave after the learned potential's quench.", "known_error": "It was 4% from the measured density (root mean square) in 45 oxide glasses and dense films.", "g_per_cm3": 5.05}, "thermal_conductivity": {"method": "Calculated by the harmonic theory of Allen and Feldman, in r²SCAN+rVV10 without spin, by our plane-wave PAW DFT code. That relaxed the cell's atoms again at its volume, to 0.003 eV/Å, and found its force constants by perturbation theory, at 500 eV and Γ. They were interpolated to 4×4×4 wavevectors, with the long-ranged forces of the Born charges. A mode's diffusivity sums its couplings to the others by the heat flux, and we gave that sum's delta function a Gaussian's standard deviation of 1.1 meV, which is four spacings of the lower half of the modes. The modes have Bose–Einstein statistics, and the structure is frozen at every temperature. Anharmonicity, the long free paths of sound waves, any electrons' heat and a film's interfaces are left out.", "known_error": "It usually reads low, and it failed its check on films. For about 55 bulk oxide glasses at room temperature, it gave a median 0.8 of the measured value, and 0.65 to 1.1 for eight in ten. About a quarter of those were measured as diffusivities, which we multiplied by our own heat capacities. For 19 oxide and nitride films the median was 0.8 too, but that range was 0.5 to 1.6, and it predicted the changes between one laboratory's films no better than assuming none. In–Zn and In–Ga–Zn oxides read 0.45 to 0.75, and no oxide of Hf or Zr could be checked. Other temperatures are nearly unchecked, and the cold values can be much lower still, as Si₃N₄'s was at 100 K.", "at_300_k_w_per_m_k": 0.806, "along_x_y_and_z_at_300_k_w_per_m_k": [0.82, 0.791, 0.806], "by_temperature_w_per_m_k": {"100 K": 0.41, "150 K": 0.563, "200 K": 0.673, "250 K": 0.751, "300 K": 0.806, "400 K": 0.874, "500 K": 0.912, "600 K": 0.935}}, "dielectric_response": {"method": "Perturbation theory in r²SCAN+rVV10 by our DFT code, on a shifted 2×2×2 mesh, with the ions' part from the harmonic modes at Γ. One soft mode can dominate that part in a cell.", "known_error": "These weren't themselves checked against measurements. In 356 oxide cells both constants were a median 2% above those of a method in VASP, whose static constant erred by about 25% against measured oxides. That one was 1.6 to 1.8 times too high for five of nine films with much La or Zr, and only 0.4 to 0.6 of the four highest measured constants, those of Nb₂O₅, SrTa₂O₆, LaLuO₃ and a bismuth borate.", "electronic_dielectric_constant": 3.61, "static_dielectric_constant": 20.9, "mean_born_charges_e": {"Al": 2.72, "La": 3.97, "O": -2.23}}, "run_times": ["r²SCAN+rVV10 relaxation, perturbation theory with a field and Allen–Feldman sums in our DFT code (100 atoms): 449 s on 16 vCPUs (AMD EPYC)."]}